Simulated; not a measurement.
{"formula": "MgGeP2", "space_group": "I-42d", "property": "point defect", "of": {"defect": "Mg vacancy"}, "method": {"name": "HSE06 supercell at one k-point, with the atoms held where r²SCAN left them after a search in PBEsol, and corrected for its size", "program": "VASP 6.6.1, with our DFT code for the band gap and the permittivities, and pydefect 0.10.1 for the correction", "known_error": "This sort of defect wasn't checked systematically, but donors' levels deeper than 0.1 eV were 0.3 eV from measured ones on average, and anion vacancies' 0.5 eV; it binds localised holes less deeply than our study in r²SCAN, by up to 2 eV in the widest gaps."}, "notes": ["Charges from +4 to −2 were calculated, in a supercell of 48 atoms whose images lie 10.5 Å apart. There, at one mean-value k-point, away from Γ, VASP relaxed 42 defect structures with PBEsol, and then, with r²SCAN, the best at each charge that the defect held. A relaxation stops, often at its first step in the second functional, once it is predicted to gain under 4 meV more in the first or 8 meV in the second, and that gain is counted. One that runs out of steps may have up to 50 meV left. The size correction (after Kumagai and Oba) uses a static permittivity of 10.4 to 11.0 by axis.", "The remaining notes are on the crystal's structure and ground state.", "The gap in r²SCAN is typically 20 to 30% too narrow, by our tests."], "caution": "Some of these results are doubtful; see the notes after them.", "values": {"host_band_gap_eV": 2.11, "stable_charges": null, "transition_levels": [{"charges": "+4/+2", "above_valence_band_eV": 0.08, "below_conduction_band_eV": 2.03}, {"charges": "+2/+1", "above_valence_band_eV": 0.64, "below_conduction_band_eV": 1.47}, {"charges": "+1/-1", "above_valence_band_eV": null, "below_conduction_band_eV": null}, {"charges": "-1/-2", "above_valence_band_eV": 0.9, "below_conduction_band_eV": 1.21}]}, "structure": {"cell": {"a": 5.765, "c": 10.616}, "sites": [["Mg", "4a", 0, 0, 0], ["Ge", "4b", 0, 0, 0.5], ["P", "8d", 0.2804, 0.25, 0.125]], "relaxed_in": "r²SCAN", "starting_structure": "a calculated one from the Materials Project"}, "ground_state": {"method": "r²SCAN", "program": "our DFT code", "energy_above_hull_meV_per_atom": 4, "magnetic_order": "none"}, "notes_on_the_results": {"notes": ["VASP then ran HSE06 on eight of the defect's structures and on the perfect cell, with the atoms held. Those are the states that were stable in r²SCAN or might become so, and the hybrid hasn't tested any other charge. The valence-band top is the perfect cell's highest level, moved by r²SCAN's step from its k-point to the true top, and the gap of 2.1 eV is HSE06's by our DFT code.", "The study in r²SCAN has these doubts. The closed shell at a charge of 0 came out unstable beside a stable open one, from whose structure it wasn't started. So a lower form or spin of it may have been missed, and its energy and levels aren't settled. That charge may be the lowest in mid-gap, so the energy there isn't settled. With the Fermi level at the valence-band top, Ge on Mg's site and a distant vacancy of Ge together cost 1.4 eV less, so there this vacancy may turn into such a pair. The hybrid ran only on its structures, so a level beside a charge of 0 isn't settled here either.", "As the Fermi level rises through the gap, the defect's charge seems to go from +4 to +2, then +1, then −1, then −2. (+4/+2) lies 0.08 eV above the valence-band top and 2.03 eV below the conduction-band bottom. It takes more than one electron at once, but there the charge +3 lies 0.00 eV higher, so near that a negative U isn't shown. (+2/+1) lies 0.64 eV above the valence-band top and 1.47 eV below the conduction-band bottom. (+1/−1) isn't settled, and came out 0.66 eV above the valence-band top and 1.45 eV below the conduction-band bottom. It takes more than one electron at once, but there the charge 0 lies 0.08 eV higher, so near that a negative U isn't shown. (−1/−2) lies 0.90 eV above the valence-band top and 1.21 eV below the conduction-band bottom.", "Counting from the valence-band top, the study from r²SCAN's energies, in the same gap, has (+4/+3) at 0.01 eV; (+3/+2) at 0.06 eV; (+2/+1) at 0.56 eV; (+1/−1) unsettled at 0.60 eV; (−1/−2) at 0.96 eV. That study's energy at a charge of −1 isn't plain r²SCAN's, whose self-interaction tends to spread a carrier. The trapped hole's energy is taken from its orbital, as calculated in the same structure without that carrier. Not all of that study's levels are settled.", "At a charge of −2, its 4 nearest P (at first 2.54 Å away) move about 0.2 Å inwards. At a charge of −1, with one unpaired electron and 60% of the atoms' spin on one P, its 4 nearest P (at first 2.54 Å away) move by up to 0.1 Å outwards and 0.3 Å inwards. At a charge of +1, with one unpaired electron and 48% of the atoms' spin on two Ge, one P atom nearby moves 2.6 Å, into the empty site, and then has 3 P at 2.24 to 2.35 Å. At a charge of +2, one P atom nearby moves 2.6 Å, into the empty site, and then has 3 P at 2.24 to 2.35 Å. At a charge of +4, one P atom nearby moves 2.6 Å, into the empty site, and then has 3 P at 2.24 to 2.35 Å.", "With self-interaction taken out, the study in r²SCAN traps a hole 0.96 eV from the valence-band top, at a charge of −1. Methods can differ by half an eV or more on such a carrier, even on one structure.", "At a charge of 0 or above, the vacancy's holes can bond the anions around it in many ways. So further starting structures brought those anions together, or moved one towards the empty site. The most promising new structures, if any, were also relaxed in r²SCAN, and count where it finds them clearly lower. A still lower one isn't ruled out. That near the valence-band top, and at so high a charge, (+4/+2) may not lie in the gap at all, given the error of the correction for the cell's size.", "At a charge of +1, +2 and +4 it has in effect become P on Mg's site beside a vacancy of P. No barrier to that change was calculated, so a plain vacancy may persist, with other levels. Only the nearest neighbours are listed, so longer bonds may be left out."]}, "run_times": {"this_property": ["Our DFT code, r²SCAN single point (8 atoms, 75 k-points): 6 s on 4 vCPUs (AMD EPYC).", "Our DFT code, HSE06 single point with band energies (8 atoms, 75 k-points, bands at 2 k-points): 31 s on 16 vCPUs (AMD EPYC).", "Our DFT code, r²SCAN single point with band energies (8 atoms, 5×5×5 k-mesh, bands at 4 k-points): 6 s on 4 vCPUs (AMD EPYC).", "Our DFT code, r²SCAN DFPT Γ-point phonons, permittivity and Born charges with their ground state (8 atoms, 5×5×5 k-mesh, further k-points of its own for the field's response): 55 s on 4 vCPUs (AMD EPYC 9R45).", "pydefect, finite-size charge corrections, 51 runs: 2 to 3 s each on 4 vCPUs, summing to 1.8 min.", "Its runs, timed or not, include those on the perfect crystal, and the semilocal search for the defect's structures."]}}